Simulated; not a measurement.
{"molecule": "Mg(thd)", "what": "The cross section and rate for the ionisation of (2,2,6,6-tetramethyl-3,5-heptanedionato)magnesium by electrons, with its polarisability, in the gas", "formula": "C11H19MgO2", "ligands": {"thd": "2,2,6,6-tetramethyl-3,5-heptanedionato"}, "about": "Each species is calculated as one molecule in vacuum, in its lowest form found. Molecules are chosen to fill series, and some have never been made.", "series": ["The ions of M(thd), in the gas", "The ions of MgX, in the gas"], "method": {"structure": "The lowest form found of the neutral, a doublet, from starts that the learned potential OrbMol-v2 proposed. It was relaxed in ωB97X-D3(BJ), in PySCF.", "cross_section": "The binary-encounter-Bethe (BEB) model of Kim and Rudd (Phys. Rev. A 50, 3954), a formula with no fitted constant, on the binding and kinetic energies of Hartree–Fock orbitals from PySCF 2.15.1. Those are in def2-TZVP. The level with the largest share (97%) of the orbital that ωB97X-D3(BJ)'s ion lacks is moved to ωB97M-V's vertical ionisation energy, as is any that lies above that, and the others keep Hartree–Fock's energies, which are often too deep. The rates depend strongly on those levels, so they're rougher than the peak. It's the total over all the ions that a collision gives, but leaves out excitation followed by autoionisation. Orbitals of like energies are listed together. Atoms beyond Ne have that basis uncontracted, and SBKJC core potentials, after Huo and Kim (Chem. Phys. Lett. 319, 576). Ionisation from those cores is left out.", "on_G₀W₀'s_levels": "The same sum, on ωB97X-D3(BJ)'s orbitals in that basis, with their binding energies from PySCF's G₀W₀ (density-fitted, by analytic continuation), and with no level moved. Each estimates a band of the photoelectron spectrum, without spin–orbit coupling, though beyond about 20 eV a real band often breaks up into satellites. Levels that DFT puts deeper than 40 eV only keep DFT's energies, and are marked so. A level's make-up is Löwdin's, in the free atoms' orbitals. Each spin has levels of its own, which only roughly stand for the ion's multiplets.", "dipole_and_polarisability": "ωB97M-V without its VV10 term, in PySCF, with all electrons in x2c-TZVPPall and diffuse functions. The polarisability is the electronic part alone, from the dipole in small static fields."}, "checks_against_measurements": ["On 13 measured peak cross sections of main-group molecules (etchants, CO2 and halides of Si, Ga, Ge and Sn), BEB on Hartree–Fock's levels is off by a mean of 1.54 Å² (20.6%), and it misses the limits that were set beforehand (20% in values, 50% in their differences, and 85% of those with the right sign). Its mean signed error is -9.8%, and its largest is 3.71 Å². Its differences between related molecules are 38% off, and 10 of the 11 that are clearly not zero have the right sign. On those 13, BEB on G₀W₀'s levels is off by 22.7%, and misses the limits too. On 7 more (alcohols, oxides of nitrogen and C2H2), which are too few to judge, the two are off by 12.5% and 20.6%, or 16.1% and 19.5% with a rough value for SiMe4.", "The rates, and the cross sections away from the peak, aren't checked.", "On 240 measured photoelectron bands up to 20 eV, of 50 small closed-shell molecules with no metal (matched in order), G₀W₀ is off by a mean of 0.24 eV (1.6%) and at most 1.0 eV, which passes the limit of 3% that was set beforehand. On 58 measured first bands of closed shells, many with heavy atoms, G₀W₀ is off by a mean of 0.15 eV (1.3%) and at most 0.5 eV, which passes the limit of 3% that was set beforehand. Radicals' aren't checked.", "On 16 measured polarisabilities (of hydrides, halides, three metallocenes and OsO4), ωB97M-V is off by a mean of 0.31 Å³ (3.6%), which passes the limit of 6% that was set beforehand, as do its trends. It had no case like this one, so this counts as unchecked."], "vertical_ionisation_energy_eV": {"ωB97M-V": 6.04, "PBE0-D3(BJ)": 6.26, "r²SCAN-D4": 6.26, "B2GP-PLYP-D3(BJ)": 6.19}, "Hartree–Fock_orbitals_[binding_eV,kinetic_eV,electrons]": [[6.3, 7.0, 1, "moved to the ionisation energy"], [9.2, 37.2, 2], [11.1, 55.1, 2], [12.5, 47.4, 2], [12.8, 36.9, 8], [13.9, 38.4, 4], [14.1, 29.8, 4], [14.2, 42.8, 2], [14.3, 32.4, 2], [14.7, 29.6, 2], [14.9, 34.3, 2], [15.3, 33.0, 2], [15.8, 33.7, 4], [16.1, 28.4, 2], [16.6, 28.0, 6], [17.5, 34.0, 2], [18.2, 50.3, 2], [18.5, 31.6, 2], [19.4, 50.6, 2], [19.9, 42.1, 2], [22.2, 38.6, 2], [24.1, 45.0, 2], [25.5, 35.0, 8], [27.9, 42.6, 2], [30.2, 37.5, 4], [37.4, 69.5, 4], [306.0, 435.9, 22], [558.9, 794.4, 4]], "BEB_cross_section_Å²": {"8 eV": 0.945, "10 eV": 1.83, "12 eV": 2.74, "15 eV": 4.92, "20 eV": 11.1, "30 eV": 20.8, "50 eV": 29.1, "70 eV": 31.0, "100 eV": 30.4, "200 eV": 24.3, "500 eV": 14.3, "1000 eV": 8.71}, "its_peak": {"eV": 76, "Å²": 31.1}, "BEB_rate_coefficient_for_Maxwellian_electrons_m³_per_s": {"kT = 2 eV": {"value": 2.3e-15, "with_the_methods'_highest_and_lowest_ionisation_energies": [2e-15, 2.3e-15]}, "kT = 3 eV": {"value": 1e-14, "with_the_methods'_highest_and_lowest_ionisation_energies": [9.4e-15, 1e-14]}, "kT = 5 eV": {"value": 4.8e-14, "with_the_methods'_highest_and_lowest_ionisation_energies": [4.6e-14, 4.8e-14]}, "kT = 10 eV": {"value": 2.2e-13, "with_the_methods'_highest_and_lowest_ionisation_energies": [2.1e-13, 2.2e-13]}}, "on_G₀W₀'s_levels": {"G₀W₀_levels_[binding_eV,kinetic_eV,electrons,make-up]": [[6.4, 8.3, 1, "76% Mg 3s"], [8.7, 41.8, 2, "62% C 2p, 35% O 2p"], [9.6, 59.8, 2, "57% O 2p, 36% C 2p"], [10.9, 53.6, 2, "56% O 2p, 28% C 2p"], [11.8, 37.9, 6, "70% C 2p"], [11.9, 36.4, 2, "72% C 2p, 21% H 1s"], [12.7, 40.3, 6, "49% C 2p, 25% H 1s"], [13.2, 30.2, 4, "55% C 2p, 40% H 1s"], [13.3, 32.9, 2, "53% C 2p, 31% H 1s"], [13.7, 31.4, 4, "55% C 2p, 34% H 1s"], [14.1, 32.8, 2, "53% C 2p, 24% H 1s"], [14.4, 34.1, 4, "54% C 2p, 23% H 1s"], [14.9, 29.8, 2, "66% C 2p, 26% H 1s"], [15.2, 28.4, 6, "66% C 2p, 23% H 1s"], [15.8, 35.7, 2, "57% C 2p, 20% O 2p"], [16.1, 48.3, 1, "42% C 2p, 40% O 2p"], [16.1, 49.2, 1, "42% O 2p, 40% C 2p"], [16.7, 31.2, 2, "61% C 2p"], [17.2, 50.7, 2, "42% O 2p, 22% C 2p"], [17.6, 42.1, 2, "48% C 2p, 23% C 2s"], [19.5, 38.8, 2, "43% C 2p, 27% C 2s"], [20.9, 45.4, 2, "40% C 2p, 32% C 2s"], [22.4, 35.9, 8, "48% C 2s, 32% H 1s"], [23.7, 43.5, 2, "49% C 2s, 33% C 2p"], [25.8, 38.4, 4, "60% C 2s"], [31.3, 69.8, 4, "57% O 2s"], [280.0, 435.5, 22, "99% C 1s", "DFT's"], [522.6, 793.8, 4, "100% O 1s", "DFT's"]], "BEB_cross_section_Å²": {"8 eV": 0.622, "10 eV": 1.53, "12 eV": 2.68, "15 eV": 6.14, "20 eV": 13.9, "30 eV": 25.1, "50 eV": 34.0, "70 eV": 35.8, "100 eV": 34.7, "200 eV": 27.5, "500 eV": 16.1, "1000 eV": 9.73}, "its_peak": {"eV": 72, "Å²": 35.8}, "BEB_rate_coefficient_for_Maxwellian_electrons_m³_per_s": {"kT = 2 eV": 2e-15, "kT = 3 eV": 1.1e-14, "kT = 5 eV": 5.6e-14, "kT = 10 eV": 2.6e-13}, "agreement": "Its first level, at 6.42 eV, is 6% above ωB97M-V's vertical ionisation energy. Its peak is 15% above that on Hartree–Fock's levels, and its rate at kT = 3 eV is 4% above theirs."}, "in_ωB97M-V": {"dipole_moment_D": 2.43, "mean_polarisability_Å³": 29.3}, "atoms_in_ωB97X-D3(BJ)_Å": "Mg 0.000 0.000 0.000; C 2.497 -3.093 -2.483; C 1.028 -2.965 -2.926; C 0.194 -4.090 -2.284; C 0.947 -3.082 -4.453; C 0.495 -1.629 -2.381; O 0.559 -1.507 -1.112; C -0.018 -0.640 -3.243; C -0.525 0.604 -2.816; C -1.070 1.632 -3.821; C -0.249 2.924 -3.653; C -0.990 1.167 -5.280; C -2.542 1.901 -3.453; O -0.574 0.973 -1.595; H 2.907 -4.059 -2.817; H 2.583 -3.036 -1.389; H 3.113 -2.291 -2.922; H -0.865 -4.014 -2.579; H 0.253 -4.045 -1.188; H 0.570 -5.071 -2.616; H 1.541 -2.303 -4.955; H -0.091 -3.015 -4.814; H 1.346 -4.060 -4.765; H -0.024 -0.850 -4.305; H 0.811 2.753 -3.902; H -0.637 3.705 -4.328; H -0.308 3.294 -2.620; H -1.395 1.953 -5.936; H 0.048 0.975 -5.592; H -1.581 0.253 -5.452; H -2.962 2.667 -4.124; H -3.148 0.987 -3.556; H -2.627 2.259 -2.417", "run_times": ["ωB97X-D3(BJ) relaxations of a neutral species, with its vibrations, and its single points in four functionals and with spin–orbit coupling, and its ions at that structure, its Hartree–Fock orbitals and its dipole in small fields, in PySCF (33 atoms): 3,131 s on 16 vCPUs (AMD EPYC).", "ωB97X-D3(BJ) single points of a neutral and its cation, with the neutral's Hartree–Fock orbitals and G0W0 levels, in PySCF (33 atoms): 902 s on 16 vCPUs (Intel Xeon)."]}